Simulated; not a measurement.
{"material": "amorphous Ti₀.₈La₀.₂O₁.₃₈N₀.₃₅ on 4H-SiC", "family": "amorphous insulators on GaN and silicon carbide", "design": {"channel": "4H-SiC", "host": "Ti", "guest": "La", "share": 0.2, "nitrogen": 0.2}, "what": "one cell of amorphous Ti₀.₈La₀.₂O₁.₃₈N₀.₃₅", "formula": "La8Ti32N14O55", "method": "Quenched from the melt with the learned potential PET-MAD, which also gave the vibrations, and relaxed with its cell in r²SCAN (our DFT code). The gap with vibrations is from one snapshot, so its difference from the gap at rest is noisy. A gap is at Γ. It passes over one filled level for every 20 anions, and up to as many empty ones that are spread over fewer than ten atoms. The optical permittivity is from r²SCAN in VASP.", "check_against_measurements": {"summary": "Barriers for holes were compared with 18 photoemission values from three groups, mostly of simple oxides on GaN. A change of insulator within one group's values was 0.63 eV off, against 1.03 eV for predicting no change, but among the metal oxides alone it was hardly better than predicting no change. Barriers for electrons failed the same check (1.6 eV off, no better than no change), and oxynitrides, the interface's own dipole and the other properties are unchecked.", "properties": {"barrier for holes": {"bar": "missed, with an error in a change of 0.63 eV, where 0.5 was allowed and predicting no change gives 1.03", "least_change_taken_as_resolved": "0.65 eV"}}, "failed": {"barrier for electrons": "an error in a change of 1.63 eV, against a bar of 0.50 and 1.60 for predicting no change"}}, "known_limit": "Against 12 measured cases on GaN and SiC, ten of this method's conduction edges were within about 0.8 eV, as often high as low. MgO's was about 3 eV too low, and that of an oxide of Al and Ti 1.5 eV too high. So a change in the barrier for electrons between insulators was no better than predicting none.", "caveats": ["By our own rule, a cell is partly crystallised if its cations' strongest Bragg peak is over half a perfect crystal's. Glassy ones have 0.15 to 0.4 of it, and some lie between.", "The hybrid's gaps of these glasses can miss those of real films by about 2 eV either way. Silica's is 9.9 eV against a measured 8.9 (Afanas'ev and Stesmans, 2000), and MgO's barriers on GaN are 2.3 eV for holes and 0.1 for electrons, against a measured 1.2 and 2.8 (Supardan and colleagues, 2019)."], "quench_ps": 14.4, "partly_crystallised": false, "gap_ev": {"r2scan": 2.776, "hse06": 3.65, "dielectric_dependent_pbe0": 3.8, "dielectric_dependent_pbe0_with_vibrations": 3.519}, "cations": {"La": {"anions_around": 7.625, "median_bond_angstrom": 2.534}, "Ti": {"anions_around": 5.344, "median_bond_angstrom": 1.954}}, "largest_force_left_ev_angstrom": 0.048, "structure_from_learned_potential": {"lattice_angstrom": [[11.188, 0.0, 0.0], [0.0, 11.188, 0.0], [0.0, 0.0, 11.188]], "sites_fractional": [["O", 0.1481, 0.3771, 0.8167], ["O", 0.3537, 0.5452, 0.3695], ["O", 0.1956, 0.7639, 0.4386], ["O", 0.9452, 0.3494, 0.5285], ["N", 0.9314, 0.9708, 0.1684], ["O", 0.9491, 0.0956, 0.9275], ["Ti", 0.8712, 0.4304, 0.6494], ["Ti", 0.0461, 0.8588, 0.2137], ["Ti", 0.1185, 0.371, 0.4293], ["O", 0.4921, 0.6668, 0.2047], ["Ti", 0.7273, 0.1773, 0.1171], ["O", 0.6981, 0.3659, 0.6675], ["N", 0.4313, 0.7655, 0.4484], ["Ti", 0.0159, 0.4599, 0.8615], ["Ti", 0.1974, 0.7731, 0.9437], ["O", 0.6174, 0.8508, 0.2706], ["Ti", 0.5559, 0.7122, 0.3557], ["Ti", 0.682, 0.1787, 0.5847], ["N", 0.6006, 0.8199, 0.7346], ["O", 0.7786, 0.5499, 0.5706], ["La", 0.7502, 0.9578, 0.3964], ["Ti", 0.0777, 0.5993, 0.0726], ["Ti", 0.4013, 0.9234, 0.9765], ["O", 0.0246, 0.1832, 0.3705], ["N", 0.6235, 0.0291, 0.5541], ["N", 0.1603, 0.9351, 0.5685], ["Ti", 0.5399, 0.9819, 0.6951], ["O", 0.4348, 0.4012, 0.6299], ["O", 0.9516, 0.7497, 0.6123], ["N", 0.7274, 0.0261, 0.0192], ["La", 0.3286, 0.469, 0.8035], ["O", 0.4818, 0.0259, 0.8659], ["O", 0.1334, 0.1766, 0.1298], ["O", 0.1486, 0.5213, 0.4835], ["Ti", 0.6226, 0.9282, 0.1225], ["O", 0.9555, 0.6196, 0.9197], ["La", 0.6947, 0.4517, 0.8826], ["N", 0.0885, 0.7772, 0.0705], ["O", 0.7218, 0.6359, 0.2583], ["La", 0.1594, 0.1875, 0.9251], ["N", 0.8496, 0.8497, 0.8546], ["O", 0.5614, 0.8317, 0.9902], ["O", 0.9841, 0.4128, 0.3132], ["Ti", 0.8744, 0.2796, 0.3608], ["Ti", 0.7758, 0.6347, 0.1133], ["Ti", 0.5777, 0.4379, 0.5684], ["La", 0.316, 0.1079, 0.2129], ["O", 0.253, 0.9842, 0.9831], ["O", 0.7913, 0.4634, 0.0665], ["O", 0.9373, 0.9631, 0.4904], ["Ti", 0.0357, 0.8343, 0.503], ["N", 0.5736, 0.2877, 0.4712], ["Ti", 0.6879, 0.692, 0.6283], ["Ti", 0.4703, 0.3444, 0.0776], ["O", 0.7615, 0.6517, 0.7834], ["O", 0.9778, 0.5386, 0.7088], ["O", 0.5098, 0.3562, 0.9009], ["O", 0.2184, 0.348, 0.3042], ["O", 0.4586, 0.6325, 0.8557], ["O", 0.7582, 0.3912, 0.3345], ["O", 0.9778, 0.7785, 0.347], ["O", 0.7158, 0.2389, 0.9426], ["Ti", 0.2163, 0.933, 0.722], ["La", 0.02, 0.1248, 0.5835], ["O", 0.1481, 0.0743, 0.7535], ["O", 0.3528, 0.0411, 0.4056], ["O", 0.664, 0.0763, 0.2283], ["O", 0.3458, 0.7674, 0.0374], ["O", 0.1831, 0.2654, 0.5382], ["Ti", 0.6991, 0.7758, 0.8863], ["O", 0.3818, 0.214, 0.0243], ["La", 0.8792, 0.5934, 0.3904], ["Ti", 0.4692, 0.6514, 0.0497], ["O", 0.8138, 0.1383, 0.6975], ["O", 0.1878, 0.6115, 0.9291], ["Ti", 0.8686, 0.9504, 0.0026], ["O", 0.5732, 0.5133, 0.4085], ["O", 0.776, 0.7993, 0.066], ["O", 0.4636, 0.9878, 0.1191], ["O", 0.318, 0.6437, 0.6499], ["Ti", 0.925, 0.4077, 0.1442], ["O", 0.5512, 0.1707, 0.7117], ["N", 0.0402, 0.4227, 0.033], ["Ti", 0.3236, 0.9003, 0.4828], ["N", 0.385, 0.9536, 0.6367], ["Ti", 0.9464, 0.7287, 0.7884], ["O", 0.6435, 0.6237, 0.9988], ["O", 0.3349, 0.2295, 0.7845], ["O", 0.7972, 0.1692, 0.4572], ["O", 0.3318, 0.8299, 0.8225], ["O", 0.5556, 0.6049, 0.6381], ["Ti", 0.2789, 0.6342, 0.4847], ["Ti", 0.5894, 0.3699, 0.3285], ["Ti", 0.4403, 0.7301, 0.7319], ["Ti", 0.8388, 0.1907, 0.8494], ["O", 0.1008, 0.8154, 0.8031], ["La", 0.3801, 0.1998, 0.5602], ["N", 0.8775, 0.2311, 0.1872], ["O", 0.1419, 0.9811, 0.2628], ["O", 0.6962, 0.752, 0.4744], ["O", 0.4327, 0.3364, 0.2471], ["O", 0.9357, 0.5936, 0.1718], ["Ti", 0.4686, 0.1962, 0.8563], ["Ti", 0.0189, 0.112, 0.2188], ["O", 0.1848, 0.5699, 0.1889], ["N", 0.3952, 0.4919, 0.0699], ["Ti", 0.3079, 0.4729, 0.2368], ["N", 0.894, 0.3499, 0.8127], ["O", 0.6227, 0.3096, 0.1467]]}, "structure_after_r2scan": {"lattice_angstrom": [[11.318, 0.084, 0.05], [0.084, 11.063, 0.023], [0.05, 0.023, 11.194]], "sites_fractional": [["O", 0.145, 0.3803, 0.8157], ["O", 0.3582, 0.5434, 0.3644], ["O", 0.2001, 0.7613, 0.4406], ["O", 0.9462, 0.3509, 0.527], ["N", 0.9288, 0.9657, 0.1739], ["O", 0.9476, 0.0938, 0.9315], ["Ti", 0.8686, 0.4285, 0.6491], ["Ti", 0.047, 0.8548, 0.2172], ["Ti", 0.1175, 0.3695, 0.43], ["O", 0.4952, 0.6721, 0.2055], ["Ti", 0.7276, 0.1813, 0.1176], ["O", 0.6949, 0.367, 0.6657], ["N", 0.4316, 0.7665, 0.4453], ["Ti", 0.0104, 0.4587, 0.8589], ["Ti", 0.2002, 0.7776, 0.9468], ["O", 0.621, 0.8534, 0.2703], ["Ti", 0.5581, 0.7121, 0.3537], ["Ti", 0.6821, 0.1788, 0.5869], ["N", 0.599, 0.8206, 0.7363], ["O", 0.7805, 0.5528, 0.5724], ["La", 0.7528, 0.9599, 0.3936], ["Ti", 0.0837, 0.5974, 0.0704], ["Ti", 0.4015, 0.925, 0.9781], ["O", 0.0217, 0.1797, 0.3696], ["N", 0.6261, 0.0284, 0.5562], ["N", 0.1608, 0.9332, 0.5704], ["Ti", 0.5359, 0.9834, 0.6929], ["O", 0.4313, 0.4057, 0.6263], ["O", 0.9547, 0.7498, 0.6137], ["N", 0.7278, 0.0243, 0.023], ["La", 0.3258, 0.4693, 0.805], ["O", 0.4821, 0.0261, 0.8656], ["O", 0.1294, 0.1736, 0.1293], ["O", 0.1582, 0.5163, 0.4848], ["Ti", 0.6172, 0.9335, 0.1248], ["O", 0.9642, 0.6214, 0.9169], ["La", 0.688, 0.4506, 0.8826], ["N", 0.0893, 0.7779, 0.0709], ["O", 0.7235, 0.6351, 0.2548], ["La", 0.1575, 0.189, 0.925], ["N", 0.8504, 0.8524, 0.8526], ["O", 0.5624, 0.8337, 0.994], ["O", 0.9834, 0.4118, 0.3132], ["Ti", 0.874, 0.2806, 0.3602], ["Ti", 0.7783, 0.6326, 0.1092], ["Ti", 0.5743, 0.4396, 0.5674], ["La", 0.3105, 0.1164, 0.2163], ["O", 0.2512, 0.9817, 0.9799], ["O", 0.7991, 0.4628, 0.0575], ["O", 0.9391, 0.9612, 0.4877], ["Ti", 0.0386, 0.8322, 0.5036], ["N", 0.5736, 0.289, 0.4689], ["Ti", 0.6882, 0.6952, 0.6288], ["Ti", 0.4692, 0.3427, 0.0785], ["O", 0.7616, 0.6539, 0.7859], ["O", 0.9731, 0.5365, 0.7079], ["O", 0.5064, 0.3553, 0.8996], ["O", 0.22, 0.3396, 0.3058], ["O", 0.4605, 0.6281, 0.8586], ["O", 0.7557, 0.3904, 0.3325], ["O", 0.9825, 0.7712, 0.3511], ["O", 0.7156, 0.2381, 0.9422], ["Ti", 0.2148, 0.933, 0.7228], ["La", 0.0161, 0.1238, 0.5848], ["O", 0.1417, 0.0744, 0.7544], ["O", 0.3506, 0.0434, 0.4056], ["O", 0.6601, 0.0834, 0.2286], ["O", 0.3482, 0.7687, 0.038], ["O", 0.1782, 0.2591, 0.537], ["Ti", 0.7017, 0.7796, 0.8853], ["O", 0.3766, 0.2157, 0.0233], ["La", 0.8739, 0.5933, 0.3882], ["Ti", 0.4721, 0.6524, 0.0509], ["O", 0.8105, 0.1364, 0.6992], ["O", 0.1951, 0.6127, 0.9354], ["Ti", 0.8692, 0.9489, 0.0072], ["O", 0.5752, 0.5181, 0.4093], ["O", 0.781, 0.7952, 0.0603], ["O", 0.4595, 0.9927, 0.1198], ["O", 0.3226, 0.6445, 0.6506], ["Ti", 0.929, 0.4075, 0.141], ["O", 0.5475, 0.1725, 0.7093], ["N", 0.0447, 0.4197, 0.0316], ["Ti", 0.3237, 0.9008, 0.4823], ["N", 0.383, 0.9579, 0.6347], ["Ti", 0.9501, 0.7317, 0.7881], ["O", 0.6428, 0.6229, 0.0015], ["O", 0.3311, 0.231, 0.7823], ["O", 0.7971, 0.1715, 0.4604], ["O", 0.3342, 0.8297, 0.8218], ["O", 0.558, 0.6071, 0.6386], ["Ti", 0.2857, 0.632, 0.484], ["Ti", 0.5882, 0.3727, 0.3274], ["Ti", 0.4422, 0.7271, 0.7349], ["Ti", 0.8383, 0.1878, 0.8501], ["O", 0.1041, 0.8148, 0.8055], ["La", 0.3769, 0.2032, 0.5583], ["N", 0.8767, 0.2297, 0.1874], ["O", 0.1397, 0.977, 0.2645], ["O", 0.6976, 0.7537, 0.4742], ["O", 0.4324, 0.3278, 0.2469], ["O", 0.9371, 0.5917, 0.1672], ["Ti", 0.4636, 0.1966, 0.854], ["Ti", 0.0159, 0.1094, 0.2194], ["O", 0.1822, 0.5662, 0.1924], ["N", 0.3976, 0.4938, 0.076], ["Ti", 0.3057, 0.4692, 0.2374], ["N", 0.8921, 0.3467, 0.811], ["O", 0.6237, 0.3184, 0.1414]]}, "run_times": ["r²SCAN and HSE06 on the channel's crystal in our DFT code (8 atoms): 8 s on 16 vCPUs (Intel Xeon).", "melt, quench and vibrations of the glass with PET-MAD, 6 runs (109 atoms): 1,960 to 2,066 s each on 4 vCPUs (AMD EPYC).", "r²SCAN relaxation of the glass in our DFT code, 6 runs (109 atoms): 260 to 819 s each on 16 vCPUs (AMD EPYC, Intel Xeon).", "levels of the glass in our DFT code, once with HSE06 and twice with dielectric-dependent PBE0, 6 runs (109 atoms): 395 to 1,138 s each on 16 vCPUs (AMD EPYC, Intel Xeon).", "melt and quench of the insulator on the channel with PET-MAD, 10 runs (277 atoms): 1,145 to 2,406 s each on 16 vCPUs (AMD EPYC).", "r²SCAN relaxation of the stack in our DFT code, 10 runs (373 atoms): 278 to 535 s each on 16 vCPUs (AMD EPYC, Intel Xeon)."]}